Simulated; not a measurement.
{"formula": "Ni5(SeO3)4Br2", "space_group": "P-1", "property": "a calculation that gave no result", "of": {"calculation": "magnetocrystalline anisotropy", "settings": {"functional": "r2SCAN", "self-consistent": false}}, "method": {"name": "magnetocrystalline anisotropy, for the crystal as relaxed in r²SCAN+U (U = 2.4 eV on Ni)", "program": "dft"}, "notes": ["The remaining notes are on the crystal's structure and ground state.", "In our tests on oxides of divalent Mn or Ni, the gap in r²SCAN with a U was mostly too narrow, by up to 1.8 eV.", "r²SCAN+U can choose the wrong magnetic order, or give one to a crystal that really has none."], "structure": {"cell": {"a": 6.451, "b": 7.651, "c": 7.696, "alpha": 68.08, "beta": 74.01, "gamma": 81.64}, "sites": [["Ni", "1a", 0, 0, 0], ["Ni", "2i", 0.1314, 0.6913, 0.4173], ["Ni", "2i", 0.3232, 0.8748, 0.6474], ["Se", "2i", 0.206, 0.1652, 0.2301], ["Se", "2i", 0.3401, 0.3058, 0.6889], ["Br", "2i", 0.2015, 0.6649, 0.0227], ["O", "2i", 0.0413, 0.7991, 0.63], ["O", "2i", 0.1633, 0.4049, 0.5439], ["O", "2i", 0.1598, 0.9595, 0.2096], ["O", "2i", 0.2657, 0.0775, 0.7826], ["O", "2i", 0.3595, 0.0934, 0.3934], ["O", "2i", 0.4223, 0.7006, 0.4773]], "relaxed_in": "r²SCAN+U (U = 2.4 eV on Ni)", "starting_structure": "a measured one from the Crystallography Open Database"}, "ground_state": {"method": "r²SCAN+U", "program": "dft", "energy_above_hull_meV_per_atom": 0, "magnetic_order": "antiferromagnetic"}, "notes_on_the_results": {"notes": ["The anisotropy is not settled, since the spins' response to spin–orbit coupling comes out unstable. An unstable response may be the method's fault, or the calculated collinear order may be no minimum."]}, "run_times": {"this_calculation": ["r²SCAN single point with force-theorem magnetic anisotropy, stopped by an error, 3 runs (46 atoms, 18 k-points, spin-polarised): 3.0 to 7.6 min each on 16 vCPUs (AMD EPYC), summing to 14 min."]}}